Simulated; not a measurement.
{"formula": "K3Tl3SnO8", "space_group": "R-3m", "property": "orbital make-up of the electronic states", "method": {"name": "r²SCAN, with Löwdin's projections of the states", "program": "our DFT code", "known_error": "In our tests on 61 crystals, our DFT code and VASP agreed within 0.05 eV on a centre and 1 point on a share nine times in ten, but another choice of orbitals often changes a share by 10 to 60% of itself, and typically moves a centre by 0.1 eV, or by 0.3 for an early metal's d and 0.7 for a metal's p."}, "notes": ["Our DFT code projects the states on free atoms' orbitals, made orthogonal by Löwdin's method, and our own script averages over energy, so counts and shares are approximate.", "A shell's centre is the mean energy of the middle 80% of its filled states, over all its element's atoms, and its marks are the means around their 10% and 90% points. Its count includes its share of the bonds, so a formally empty shell has one too.", "What a shell has below the lowest energy that is counted, as in the 2s bands of N, O and F, is left out, so its count can be short.", "Energies are from the valence-band top, and states are counted down to −12 eV, or −17 for K 3p, Tl 6s and Sn 5s. A shell may have gaps between its marks, so its centre is a mean and needn't be a level. Weight in a distant band can pull a mark far out, and the centre too.", "The shares of the highest filled and the lowest empty state are means over any states that are degenerate with them. Those within 0.3 eV can differ, since a flatter band nearby can outweigh that state.", "These states are calculated without spin–orbit coupling, which would split Sn 5p and Tl 6p.", "The remaining notes are on the crystal's structure and ground state.", "The gap of an oxide of Zn, Cd, In or tetravalent Sn in r²SCAN is often half the real one."], "caution": "Some of these results are doubtful; see the notes after them.", "structure": {"cell": {"a": 6.73, "c": 18.758}, "sites": [["K", "9d", 0.5, 0, 0.5], ["Tl", "9e", 0.5, 0, 0], ["Sn", "3a", 0, 0, 0], ["O", "6c", 0, 0, 0.2702], ["O", "18h", 0.1523, 0.8477, 0.0604]], "relaxed_in": "r²SCAN", "starting_structure": "a calculated one from the Alexandria database"}, "values": {"filled_shells": {"K 3p": {"electrons_per_atom": 5.9, "centre_eV": -12.13, "lower_mark_eV": -12.5, "upper_mark_eV": -11.9}, "Tl 6s": {"electrons_per_atom": 0.8, "centre_eV": -4.91, "lower_mark_eV": -5.6, "upper_mark_eV": -4.4}, "Tl 6p": {"electrons_per_atom": 0.7, "centre_eV": -2.48, "lower_mark_eV": -4.3, "upper_mark_eV": -1.2}, "Sn 5s": {"electrons_per_atom": 0.7, "centre_eV": -5.62, "lower_mark_eV": -5.8, "upper_mark_eV": -4.6}, "Sn 5p": {"electrons_per_atom": 0.9, "centre_eV": -3.01, "lower_mark_eV": -4.3, "upper_mark_eV": -2.1}, "O 2p": {"electrons_per_atom": 5.0, "centre_eV": -1.69, "lower_mark_eV": -4.5, "upper_mark_eV": -0.3}}, "shares_within_0.3_eV_of_the_valence_band_top_percent": {"O 2p": 93, "the rest": 6}, "shares_within_0.3_eV_of_the_conduction_band_bottom_percent": {"O 2p": 32, "Tl 6s": 21, "Sn 5s": 2, "the rest": 45}, "shares_of_the_highest_filled_state_percent": {"O 2p": 94, "the rest": 6}, "shares_of_the_lowest_empty_state_percent": {"O 2p": 28, "Tl 6s": 20, "Sn 5s": 2, "the rest": 50}}, "ground_state": {"method": "r²SCAN", "program": "our DFT code", "energy_above_hull_meV_per_atom": 1, "magnetic_order": "none"}, "notes_on_the_results": {"notes": ["The highest energy at which K 3p holds most of the states is −11.90 eV, and the next band begins 1.65 eV above that.", "The rest of the states lies in shells that aren't named, such as most elements' outer s, or in no orbital, as between the atoms. At the conduction-band bottom it is so large that the named shells are a poor description. Most metals' empty p shells aren't projected on, so their neighbours' counts and shares take in part of that weight."]}, "run_times": {"this_property": ["Our DFT code, r²SCAN single point with density of states (15 atoms, 5×5×5 k-mesh, 10×10×10 k-mesh for the density of states): 17 s on 16 vCPUs (AMD EPYC)."]}}